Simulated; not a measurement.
{"formula": "V8Cr2Mn", "space_group": "C2/m", "property": "electric field gradients and quadrupole couplings", "method": {"name": "r²SCAN", "program": "dft", "known_error": "In our tests on 74 crystals, none a known magnet or with a U, 83 quadrupole couplings lay typically 10% from the measured ones, but small ones can be far off, and in four salts with nearly degenerate d orbitals Fe's Mössbauer splittings were mostly 1.6 to 3 times too large."}, "notes": ["The gradients are for atoms at rest. Vzz is the tensor's principal value of largest size. A coupling is the size of eQVzz/h, for the isotope's tabulated quadrupole moment Q (Stone, IAEA, INDC(NDS)-0833, 2021). A site's number counts its element's sites in the structure's order.", "The gradients are those of the magnetic state, whose order, uneven filling of the orbitals or slight distortion can give a site a gradient or an asymmetry that the structure's symmetry forbids. Where it makes a site's atoms differ, the largest is given. An NQR line leaves out the hyperfine field of that order, which would split it.", "The remaining notes are on the crystal's structure and ground state.", "r²SCAN puts the magnetic metals Cr, Fe and Co too low in energy beside many of their compounds, so one that has been made can seem unstable, most of all where that element is among its competing phases.", "r²SCAN can give a metal moments that are too large, or that the real one lacks, and can choose the wrong order."], "caution": "Some of these results are doubtful; see the notes after them.", "values": {"sites": {"V1": {"Vzz_1e21_V_per_m2": 0.95, "asymmetry": 0.39, "Vzz_axis": "at 71° to its shortest bond (to Mn)", "isotope": "51V", "quadrupole_coupling_size_MHz": 1.19, "highest_NQR_line_MHz": 0.251}, "V2": {"Vzz_1e21_V_per_m2": -0.79, "asymmetry": 0.65, "Vzz_axis": "at 40° to its shortest bond (to Mn)", "isotope": "51V", "quadrupole_coupling_size_MHz": 0.991, "highest_NQR_line_MHz": 0.203}, "V3": {"Vzz_1e21_V_per_m2": -0.39, "asymmetry": 0.99, "isotope": "51V", "quadrupole_coupling_size_MHz": 0.485, "highest_NQR_line_MHz": 0.093}, "V4": {"Vzz_1e21_V_per_m2": 0.46, "asymmetry": 0.97, "Vzz_axis": "at 43° to its shortest bond (to Cr)", "isotope": "51V", "quadrupole_coupling_size_MHz": 0.578, "highest_NQR_line_MHz": 0.111}, "Cr": {"Vzz_1e21_V_per_m2": -0.49, "asymmetry": 0.98, "isotope": "53Cr", "quadrupole_coupling_size_MHz": 1.77, "highest_NQR_line_MHz": 1.01}, "Mn": {"Vzz_1e21_V_per_m2": 0.37, "asymmetry": 0.81, "isotope": "55Mn", "quadrupole_coupling_size_MHz": 2.99, "highest_NQR_line_MHz": 0.814}}}, "structure": {"cell": {"a": 13.69, "b": 4.181, "c": 4.882, "beta": 90.62}, "sites": [["V", "4i", 0.0903, 0, 0.4433], ["V", "4i", 0.1803, 0, 0.9119], ["V", "4i", 0.277, 0, 0.3769], ["V", "4i", 0.457, 0, 0.2637], ["Cr", "4i", 0.3634, 0, 0.819], ["Mn", "2a", 0, 0, 0]], "relaxed_in": "r²SCAN", "starting_structure": "a calculated one from the Alexandria database"}, "ground_state": {"method": "r²SCAN", "program": "dft", "energy_above_hull_meV_per_atom": 16, "magnetic_order": "ferrimagnetic", "kind_of_order_is_decided_in_this_method": false}, "notes_on_the_results": {"notes": ["At V2, a coarser mesh of k-points changes the gradient by 5%.", "At V3, a coarser mesh of k-points changes the gradient by 11%.", "At V4, a coarser mesh of k-points changes the gradient by 8%.", "By Löwdin's projections, V1's d orbitals hold 3.99 electrons, and dxy + dx²−y² − (dxz + dyz)/2 − dz² is −0.02, with z along the axis of Vzz; V2's d orbitals hold 3.97 electrons, and dxy + dx²−y² − (dxz + dyz)/2 − dz² is 0.00, with z along the axis of Vzz; V4's d orbitals hold 3.99 electrons, and dxy + dx²−y² − (dxz + dyz)/2 − dz² is −0.04, with z along the axis of Vzz. These counts move charge from anions to cations, so they compare only between sites with like neighbours, and to about 0.03 electron. A positive imbalance makes Vzz more positive, but uneven p orbitals, which aren't counted, often outweigh it.", "At Cr and Mn, a coarser mesh of k-points may change the gradient by up to a quarter, or by 0.04 × 10²¹ V/m² where it is small.", "Where the asymmetry is near 1, Vzz's sign and axis say little.", "The remaining notes are on the crystal's structure and ground state.", "The magnetic order is undecided, since the lowest states are too close to rank with confidence."]}, "run_times": {"this_property": ["r²SCAN single point with electric field gradients, 2 runs (11 atoms, spin-polarised): 82 s (672 k-points) and 2.6 min (1,350 k-points) on 16 vCPUs (AMD EPYC).", "r²SCAN single point (11 atoms, 672 k-points, spin-polarised): 1.8 min on 16 vCPUs (AMD EPYC).", "Together these used 91 vCPU-minutes."]}}